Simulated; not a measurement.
{"formula": "C5H5N5O5", "space_group": "C2/c", "property": "relaxed structure and formation energy", "method": {"name": "r²SCAN+rVV10", "program": "dft", "known_error": "On molecular and organic crystals with hydrogen in our tests, none with a Hubbard U, it put 14 formation energies 0.1 eV per atom below their measured enthalpies, and made volumes 5% too small, on average. Its competing phases and elements may have used any of our builds. Put on one zero, their energies agreed within 0.13 meV per atom in nine of ten, but about one magnetic run in fifty ended in another state."}, "notes": ["The hull is built from a list of measured and predicted phases of these elements, in the same method. Most of those were relaxed by a learned potential and then loosely by DFT, which in a few left the potential's cell as it was.", "The formation energy leaves out zero-point energy, which matters with so much hydrogen, and in our tests those of compounds rich in N–H bonds lay 0.06 to 0.19 eV per atom below their measured enthalpies.", "The cohesive energy is relative to free atoms, and not to free molecules.", "An organic compound can lie far above the hull and still keep, since its bonds change only over high barriers.", "The groups are judged by their atoms' distances, and leave out bonds to metals.", "A label such as C1 counts that element's sites, in the structure's order.", "The formation energy is relative to graphite, H₂ molecules, O₂ molecules and N₂ molecules."], "caution": "Some of these results are doubtful; see the notes after them.", "values": {"formation_energy_eV_per_atom": -0.194, "energy_above_hull_meV_per_atom": 517, "cohesive_energy_eV_per_atom": 4.62, "band_gap_eV": 1.4, "gap_is_direct": false, "least_direct_gap_eV": 1.45, "density_g_per_cm3": 2.01, "volume_Å3_per_atom": 8.91, "magnetic_order": "none", "covalent_groups_of_non_metals_per_formula_unit": {"C5H5N5O5": 1}, "dimensions_of_bonding": 0, "is_polar": false, "nearest_neighbours_Å": {"H–N": 1.01, "C–H": 1.08, "O–N": 1.23, "C–N": 1.32, "C–C": 1.38}, "neighbours": {"C1": "1 H at 1.08 Å and 2 C at 1.38 Å (C–C–C 120°)", "C2": "2 C at 1.38 and 1.42 Å and 1 N at 1.42 Å", "C3": "2 N at 1.32 and 1.37 Å and 1 C at 1.42 Å", "H1": "1 C at 1.08 Å", "H2 and H3": "1 N at 1.01 to 1.02 Å, facing 1 O at 2.01 to 2.12 Å (N–H···O 119 to 157°)", "O1, O2 and O3": "1 N at 1.23 to 1.31 Å", "N1": "1 O at 1.31 Å and 2 C at 1.37 Å", "N2": "2 H at 1.01 and 1.02 Å (123° apart) and 1 C at 1.32 Å", "N3": "2 O at 1.23 and 1.24 Å (122° apart) and 1 C at 1.42 Å"}, "lowest_mixture_of_other_formulas": [{"formula": "NH4HCO3", "space_group": "Pccn", "share_of_atoms": 0.5, "formation_energy_eV_per_atom": -0.965, "structure_is_from": "the Materials Project"}, {"formula": "N2", "space_group": "P4_2/mnm", "share_of_atoms": 0.2, "formation_energy_eV_per_atom": -0.047, "structure_is_from": "the Materials Project"}, {"formula": "CO2", "space_group": "Pa-3", "share_of_atoms": 0.15, "formation_energy_eV_per_atom": -1.384, "structure_is_from": "the Materials Project"}, {"formula": "C", "share_of_atoms": 0.15}], "energy_above_that_mixture_meV_per_atom": 505}, "measured": ["Measured at an unlisted temperature: a = 14.740 Å, b = 7.292 Å, c = 7.574 Å and β = 111.61° (Liu et al., Journal of Solid State Chemistry, 2013; COD 1562698). The relaxed volume is 5.9% smaller. In the measured cell, the relaxed fractional coordinates put every atom but H within 0.06 Å of its measured place, and every H within 0.19 Å. A measured place of H is often rough, above all where it was found with X-rays, which hardly see H and put it too near the atom that it is bonded to.", "Measured: volume 9.46 Å³/atom (293 K, diffraction)."], "structure": {"cell": {"a": 14.058, "b": 7.253, "c": 7.407, "beta": 109.36}, "sites": [["C", "4e", 0, 0.1677, 0.25], ["C", "8f", 0.0726, 0.2633, 0.391], ["C", "8f", 0.0757, 0.4593, 0.3887], ["H", "4e", 0, 0.0186, 0.25], ["H", "8f", 0.1307, 0.2921, 0.9787], ["H", "8f", 0.2005, 0.4787, 0.1145], ["O", "4e", 0, 0.7289, 0.25], ["O", "8f", 0.136, 0.0068, 0.0429], ["O", "8f", 0.2105, 0.2476, 0.6635], ["N", "4e", 0, 0.5484, 0.25], ["N", "8f", 0.1418, 0.4291, 0.0059], ["N", "8f", 0.1435, 0.1619, 0.5399]], "relaxed_in": "r²SCAN+rVV10", "before_relaxation": {"source": "a measured one from the Crystallography Open Database", "space_group": "C2/c", "cell": {"a": 14.74, "b": 7.292, "c": 7.574, "beta": 111.61}, "sites": [["C", "4e", 0, 0.1717, 0.25], ["C", "8f", 0.0713, 0.2663, 0.3903], ["C", "8f", 0.0737, 0.4612, 0.389], ["H", "4e", 0, 0.0441, 0.25], ["H", "8f", 0.1325, 0.3126, 0.995], ["H", "8f", 0.1874, 0.4752, 0.1001], ["O", "4e", 0, 0.728, 0.25], ["O", "8f", 0.1363, 0.0017, 0.0403], ["O", "8f", 0.2091, 0.2471, 0.6617], ["N", "4e", 0, 0.5487, 0.25], ["N", "8f", 0.1387, 0.4296, 0.0085], ["N", "8f", 0.1431, 0.1642, 0.5388]]}}, "notes_on_the_results": {"notes": ["DFT reaches this structure both by itself and after a learned potential has taken the relaxation's first steps. No distortion of lower symmetry was looked for, except any that an order of spins or orbitals brings, so the crystal may be unstable against one.", "Its volume ends 6% smaller than in the measured structure from which it began. The calculation leaves out thermal and zero-point expansion.", "The strongest bonds, judged by their lengths, form separate C₅H₅O₅N₅ groups, and the shortest contact between those is H–O at 2.10 Å. Between atoms other than H it is O–N at 2.93 Å.", "The crystal lies 517 meV per atom above another structure of this formula, a measured one (COD 4002212) in space group C2/c too, made of separate C₃H₃O₃N₃ molecules. That structure has a formation energy of −0.711 eV per atom and 9.5 Å³ per atom, and is listed with 24 atoms in its primitive cell. On its own mesh of k-points, that structure's gap is 5.3 eV in r²SCAN+rVV10.", "The relaxed crystal is itself among the listed phases, and the Materials Project or the COD lists a sample in its space group.", "No moments survive from a start with parallel spins.", "The band gap is indirect, from a point near k = (0.11, 0.56, 0.11) to the zone-boundary point k = (1, 0, 0). The least direct gap lies at a point near k = (1, 0.19, 0). Here k is in the reciprocal axes of the conventional cell.", "In our tests on crystals of molecules, so narrow a gap in r²SCAN+rVV10 was typically 25 to 40% narrower than HSE06's, which may itself be too narrow."]}, "run_times": {"relaxation_and_ground_state": ["The learned potential PET-MAD, first guess at the structure, which DFT may not use (40 atoms): 15 s on 4 vCPUs (AMD EPYC).", "r²SCAN+rVV10 single point, 2 runs (40 atoms, spin-polarised): 9 s (30 k-points) and 10 s (3×3×3 k-mesh) on 16 vCPUs.", "r²SCAN+rVV10 relaxation, 4 runs (40 atoms): from 10 s (3×3×3 k-mesh, 10 steps) to 19 s (120 k-points, 2 steps) on 16 vCPUs, summing to 58 s.", "r²SCAN+rVV10 single point with band energies, 2 runs (40 atoms, 30 k-points): 7 s (bands at 30 k-points) and 31 s (bands at 79 k-points) on 16 vCPUs.", "Together these used 32 vCPU-minutes."]}}